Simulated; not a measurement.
{"formula": "NbPd4Au3", "space_group": "I4/mmm", "property": "electric field gradients and quadrupole couplings", "method": {"name": "r²SCAN", "program": "our DFT code", "known_error": "These runs use's own PAW data, which differ from the ground state's."}, "notes": ["The gradients are for atoms at rest. Vzz is the tensor's principal value of largest size. A coupling is the size of eQVzz/h, for the isotope's tabulated quadrupole moment Q (Stone, IAEA, INDC(NDS)-0833, 2021). A site's number counts its element's sites in the structure's order.", "Spin–orbit coupling is left out, which can move the gradients at and beside Au. In our tests it moved some heavy elements' by next to nothing, and Bi's in Bi₂Se₃ by over half."], "caution": "Some of these results are doubtful; see the notes after them.", "structure": {"cell": {"a": 4.041, "c": 15.815}, "sites": [["Nb", "2a", 0, 0, 0], ["Pd", "8g", 0, 0.5, 0.1187], ["Au", "2b", 0, 0, 0.5], ["Au", "4e", 0, 0, 0.2546]], "relaxed_in": "r²SCAN", "starting_structure": "a calculated one from the Alexandria database"}, "values": {"sites": {"Nb": {"Vzz_1e21_V_per_m2": -0.68, "asymmetry": 0.0, "isotope": "93Nb", "quadrupole_coupling_size_MHz": 5.23, "highest_NQR_line_MHz": 0.871}, "Pd": {"Vzz_1e21_V_per_m2": -6.15, "asymmetry": 0.42, "isotope": "105Pd", "quadrupole_coupling_size_MHz": 98.2, "highest_NQR_line_MHz": 28.5}, "Au1": {"Vzz_1e21_V_per_m2": -14.9, "asymmetry": 0.0, "Vzz_axis": "along c", "isotope": "197Au", "quadrupole_coupling_size_MHz": 196, "highest_NQR_line_MHz": 98.2}, "Au2": {"Vzz_1e21_V_per_m2": 0.32, "asymmetry": 0.0, "Vzz_axis": "along c", "isotope": "197Au", "quadrupole_coupling_size_MHz": 4.23, "highest_NQR_line_MHz": 2.12}}}, "ground_state": {"method": "r²SCAN", "program": "our DFT code", "energy_above_hull_meV_per_atom": 26, "magnetic_order": "none"}, "notes_on_the_results": {"notes": ["At Au2, a coarser mesh of k-points changes the gradient by 23%.", "By Löwdin's projections in our DFT code, Au1's d orbitals hold 9.57 electrons, and dxy + dx²−y² − (dxz + dyz)/2 − dz² is −0.08, with z along the axis of Vzz; Au2's d orbitals hold 9.76 electrons, and dxy + dx²−y² − (dxz + dyz)/2 − dz² is −0.01, with z along the axis of Vzz. These counts move charge from anions to cations, so they compare only between sites with like neighbours, and to about 0.03 electron. A positive imbalance makes Vzz more positive, but uneven p orbitals, which aren't counted, often outweigh it.", "The gradient at Pd is what is left of large parts that cancel. In our repeats of gradients over 0.3 × 10²¹ V/m² that passed our other checks, our DFT code's and VASP's sizes differed by over a quarter at 3 of 36 sites of Pd.", "The gradient at Au1 and Au2 is less sure than the known error says. Those of linear gold(I) were 11 to 38% too small, and those of square-planar gold(III) up to 1.9 mm/s off, most of all where the measured one is near zero.", "At Nb and Pd, a coarser mesh of k-points may change the gradient by up to a quarter, or by 0.04 × 10²¹ V/m² where it is small."]}, "run_times": {"this_property": ["Our DFT code, r²SCAN single point with electric field gradients (8 atoms, 3,087 k-points): 2.0 min on 4 vCPUs (Intel Xeon).", "Our DFT code, r²SCAN single point with electric field gradients on a coarser k-mesh as a check (8 atoms, 1,600 k-points): 30 s on 4 vCPUs (Intel Xeon).", "Our DFT code, r²SCAN single point (8 atoms, 800 k-points): 26 s on 4 vCPUs (AMD EPYC).", "Together these used 12 vCPU-minutes."]}}